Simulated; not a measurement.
{"formula": "Zr2RuPdSb2", "space_group": "I-42d", "property": "spin–orbit splittings at the band edges", "method": {"name": "r²SCAN with spin–orbit coupling", "program": "dft", "known_error": "In our tests on 11 semiconductors with no atom heavier than tellurium, r²SCAN's split-off energies were typically 5% under the measured ones (in Carrier and Wei, arXiv:cond-mat/0403409), while its gaps are usually too narrow, and its spin splittings have had only one test against measurement (Sakano et al., arXiv:1205.3005)."}, "notes": ["The bands, and so the gap, were made self-consistent with spin–orbit coupling, with no atom moved.", "Coordinates of k are in the reciprocal axes of the conventional cell."], "caution": "The crystal's structure or ground state is in some doubt; see the notes after the results.", "structure": {"cell": {"a": 6.336, "c": 12.638}, "sites": [["Zr", "8d", 0.2443, 0.25, 0.125], ["Ru", "4a", 0, 0, 0], ["Pd", "4b", 0, 0, 0.5], ["Sb", "8d", 0.7559, 0.25, 0.125]], "relaxed_in": "r²SCAN", "starting_structure": "a calculated one from the Open Quantum Materials Database"}, "values": {"r²SCAN_gap_without_the_coupling_eV": 0.97, "r²SCAN_gap_with_the_coupling_eV": 0.93, "valence_top_at": "Γ", "conduction_bottom_at": "near k = (0, 0, 0.75)", "valence_split_off_energy_eV": 0.15, "valence_spin_splitting_meV": 0, "valence_spin_splitting_coefficient_α_eV_Å": "under 0.05", "conduction_spin_splitting_meV": 0}, "ground_state": {"method": "r²SCAN", "program": "dft", "energy_above_hull_meV_per_atom": 0, "magnetic_order": "none"}, "notes_on_the_results": {"notes": ["Without the coupling, the valence edge at Γ has three levels within 11 meV. With it, the second pair of levels there lies 7.1 meV lower than the first, and the third 159 meV lower. That fits one threefold level which the crystal field has split, with a split-off energy of 155 meV, though the levels' orbitals weren't examined.", "Without the coupling, the conduction edge isn't a threefold level that lies clear of the other bands, so it gets no split-off energy.", "Spins at the valence edge: the band's two branches lie within 1 meV of each other. Near Γ they have no splitting that is linear in k, or one with a coefficient under 0.05 eV Å. The fit gives about 0.035, which is too small to be resolved here.", "Spins at the conduction edge: the band's two branches lie within 1 meV of each other. The edge lies 0.124 Å⁻¹ from the zone-boundary point k = (0, 0, 1), where time reversal makes them meet, and 48 meV lower than the band there. That is more than the splitting, so the edge has been moved by something else, and no linear coefficient describes it.", "The remaining notes are on the crystal's structure and ground state.", "Without spin–orbit coupling, a narrow gap in r²SCAN of a compound of Sb, Te, Hg or Tl can be too wide as well as too narrow."]}, "run_times": {"this_property": ["r²SCAN+SOC single point with band energies (12 atoms, 75 k-points, with a search for the band edges over many further k-points): 60 s on 16 vCPUs (AMD EPYC)."]}}